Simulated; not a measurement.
{"formula": "AgMg2AlS4", "space_group": "I-42m", "property": "quasiparticle band gap", "method": {"name": "G₀W₀ from r²SCAN with the DFT code's correction for the incomplete basis, without phonons or spin–orbit coupling, but for the values that name the coupling", "program": "The DFT code, with the basis correction from", "known_error": "In our tests on 29 compounds of Ag, G₀W₀ from r²SCAN with the basis correction and the self-energy's diagonal alone missed 16 measured band gaps by 0.2 eV on average (by 7% in the median) and by 0.4 at worst, and was too wide in 4 and too narrow in 12. It lay from 0.27 eV below to 0.70 eV above the 13 measured optical gaps, which excitons can lower, and differed from them by 9% in the median. Spin–orbit coupling was included in those tests."}, "notes": ["For the gap with spin–orbit coupling, each band edge is moved as the coupling moves it in r²SCAN.", "Excitons absorb light below this gap: by some tens of meV in a covalent semiconductor, by up to several tenths of an eV in an oxide, and by 1 to 4 eV where molecular ions or separate groups, such as NO₂⁻ or VO₄³⁻, hold them.", "Coordinates of k are in the reciprocal axes of the conventional cell."], "values": {"band_gap_eV": 4.25, "gap_type": "indirect", "valence_top_at": "near k = (0.61, 0, 0)", "conduction_bottom_at": "Γ", "least_direct_gap_eV": 4.45, "least_direct_gap_at": "Γ", "numerical_error_eV": 0.25, "quasiparticle_weight_at_valence_top": 0.78, "quasiparticle_weight_at_conduction_bottom": 0.82, "gap_between_the_same_states_in_r²SCAN_eV": 2.94, "gap_between_the_same_states_with_bare_exchange_eV": 10.3, "band_gap_with_spin_orbit_eV": 4.23, "least_direct_gap_with_spin_orbit_eV": 4.44}, "structure": {"cell": {"a": 5.718, "c": 10.754}, "sites": [["Ag", "2a", 0, 0, 0], ["Mg", "4d", 0, 0.5, 0.25], ["Al", "2b", 0, 0, 0.5], ["S", "8i", 0.2264, 0.2264, 0.3772]], "relaxed_in": "r²SCAN", "starting_structure": "a calculated one, made by putting other elements into a structure from the Materials Project or the Crystallography Open Database and relaxing it with the learned potential PET-OMat"}, "ground_state": {"method": "r²SCAN", "program": "dft", "energy_above_hull_meV_per_atom": 9, "band_gap_eV": 2.94, "magnetic_order": "none"}, "notes_on_the_results": {"notes": ["On 32 k-points, with the screening and the empty bands cut off at 100 eV, G₀W₀'s gap is an unconverged 3.87 eV between the final edge states. Extrapolating the mesh, from 16 and 32 points, changes that by +0.02 eV. The DFT code's own correction for the incomplete basis, taken from two further runs on that finer mesh, one without it and one with it and with the program's own choice of bands and screening cutoff, changes it by +0.36 eV. An edge lies between the mesh's points, where the correction is interpolated. The numerical error is about ±0.25 eV, mostly from the basis. The basis's share of that error isn't measured for this crystal, but is taken as 40% of the correction, and at least 0.25 eV.", "The compact d levels of Ag converge very slowly with the basis in GW, so where they form a band edge, the gap rests on the DFT code's correction for that basis, and may be off by a few tenths of an eV.", "Spin–orbit coupling changes r²SCAN's gap by under 0.02 eV.", "As is usual, this G₀W₀ takes only the self-energy's diagonal, and linearises the quasiparticle equation. The weights Z are from the runs without the basis correction.", "The DFT code gives the quasiparticle levels and their correction for the basis, and our own scripts extrapolate them in k-points and interpolate them onto a denser mesh of k-points."]}, "run_times": {"this_property": ["G₀W₀@r²SCAN quasiparticle energies with their ground state, 2 runs (8 atoms, 432 bands, 100 eV screening cutoff): 14 s (16 k-points) and 27 s (32 k-points) on 4 vCPUs (AMD EPYC).", "r²SCAN single point with band energies, 2 runs (8 atoms, 75 k-points): 7 s (bands at 5 k-points) and 7 s (bands at 2 k-points) on 4 vCPUs (AMD EPYC).", "G₀W₀@r²SCAN quasiparticle energies without the basis correction, with their ground state (8 atoms, 32 k-points, 432 bands, 100 eV screening cutoff): 36 s on 4 vCPUs (Intel Xeon).", "G₀W₀@r²SCAN quasiparticle energies with the basis correction, with their ground state (8 atoms, 32 k-points, 261 bands, 101 eV screening cutoff): 39 s on 4 vCPUs (Intel Xeon).", "r²SCAN+SOC single point with band energies (8 atoms, 75 k-points, with a search for the band edges over many further k-points): 10 s on 16 vCPUs (AMD EPYC).", "Together these used 11 vCPU-minutes."]}}